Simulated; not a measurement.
{"formula": "K2SmBiSe4", "space_group": "P2/m", "property": "refractive index and optical absorption", "method": {"name": "r²SCAN+rVV10 by independent particles, moved to HSE06's gap, without excitons, local fields, phonons or spin–orbit coupling", "program": "Our DFT code (and our DFT code for the ground state's spin–orbit coupling)", "known_error": "We have no test with 4f electrons held in the core, and in our tests on 54 other crystals with direct gaps over 1.2 eV, it missed the refractive index measured below the gap by 3% on average."}, "notes": ["If p, d or f levels of Bi form a band edge, spin–orbit coupling mixes them, which can shrink the spread between polarisations. The 4f electrons of Sm are held in the core, so every transition from or to them is missing, and the real crystal can absorb light below these onsets.", "The onsets share the error of HSE06's gap. In our tests on 56 compounds of Tl, Pb or Bi, HSE06 without spin–orbit coupling missed the measured gap by 0.5 eV on average, and was usually too wide.", "Coordinates of k are in the reciprocal axes of the conventional cell.", "The remaining notes are on the crystal's structure and ground state.", "Sm is calculated as trivalent, with its 4f electrons held in the core, so their moment and levels are left out. Its PAW file is pslibrary's, regenerated with an added f projector that was set by agreement with VASP.", "Sm's empty 4f level may really lie below the conduction band, and narrow the gap.", "Without spin–orbit coupling, the gap in r²SCAN+rVV10 of a compound of Pb, Bi or Po can be far wider than the real one, as it is in PbTe and Bi₂Te₃.", "With spin–orbit coupling a gap in r²SCAN+rVV10 is usually too narrow, so it needn't be nearer the real one than the gap without."], "structure": {"cell": {"a": 7.398, "b": 4.255, "c": 7.961, "beta": 107.9}, "sites": [["K", "1a", 0, 0, 0], ["K", "1e", 0.5, 0.5, 0], ["Sm", "1f", 0, 0.5, 0.5], ["Bi", "1g", 0.5, 0, 0.5], ["Se", "2m", 0.2354, 0, 0.7125], ["Se", "2n", 0.2595, 0.5, 0.2855]], "relaxed_in": "r²SCAN+rVV10", "starting_structure": "a calculated one from the Alexandria database"}, "values": {"refractive_index_at_long_wavelengths": 2.6, "electronic_permittivity": 6.8, "refractive_index_at_589_nm": 2.88, "refractive_index_at_589_nm_by_polarisation": {"nearly perpendicular to the ab plane": 2.65, "at 5° from a": 2.97, "along b": 3.02}, "birefringence_at_long_wavelengths": 0.235, "birefringence_at_589_nm": 0.373, "abbe_number": null, "onset_of_direct_absorption_at_1_per_μm_eV": 2.74, "onset_above_band_gap_eV": 0.23, "onset_of_direct_absorption_at_10_per_μm_eV": 3.21, "direct_absorption_at_589_nm_per_μm": 0, "efficiency_of_an_ideal_solar_cell_0.5_μm_thick_by_direct_absorption_percent": 8.4}, "ground_state": {"method": "r²SCAN+rVV10", "program": "Our DFT code, and our DFT code for spin–orbit coupling", "energy_above_hull_meV_per_atom": 0, "magnetic_order_without_4f_moments": "none"}, "notes_on_the_results": {"notes": ["Every transition is moved up by 0.31 eV, which makes the least direct gap 2.56 eV, as in HSE06. The band gap in HSE06 is 2.51 eV, and without phonons nothing is absorbed between the two.", "The transition across r²SCAN+rVV10's least direct gap, at the zone-boundary point k = (0.5, 0, 0), is allowed: its Kane energy 2|p|²/m is 1.46 eV, as a mean over polarisations.", "Some polarisation reaches 1 per μm at 2.59 eV, and at 3.01 eV all of them do, a spread of 0.42 eV. The first polarisation lies nearly perpendicular to the bc plane and the last at 16° from c, 71° apart.", "Up to 10 eV, the mean ε₂, smoothed by 0.1 eV, has peaks of 13 at 3.7 eV, 13 at 4.4 eV and 6.2 at 6.5 eV.", "The mean index rises by 0.2978 from 656 to 486 nm, for an Abbe number of 6.3, which doesn't count, since the crystal absorbs at or near those wavelengths.", "The mean indices, the absorption, its onsets and the efficiency are from n and k averaged over the three principal polarisations, whose permittivities are the eigenvalues of the complex tensor. The electronic permittivity is the mean of those eigenvalues in the static limit, and so needn't be the mean index squared.", "Sunlight (AM1.5G) offers 6.1 mA/cm² above the band gap of 2.51 eV, of which a film 500 nm thick on a mirror, with no reflection at its front, absorbs 4.1 by direct transitions. With only the radiative loss of a perfect absorber with that gap, a film's efficiency would be 8.4%.", "Spin–orbit coupling, which is left out, narrows the least direct gap by an estimated 0.52 eV, and may move the onsets by as much. The absorption at 589 nm could then be much stronger. A solar cell's efficiency could be far from this one. That estimate is from r²SCAN's gaps with and without the coupling, in our DFT code.", "The remaining notes are on the crystal's structure and ground state.", "The earlier builds can't add it with PAW files that hold 4f electrons in the core. The two runs' gaps are 1.72 eV with the coupling and 2.23 eV without it, and the gap that is given adds that change to the ground state's own."]}, "run_times": {"this_property": ["Our DFT code, HSE06 single point with band energies (8 atoms, 48 k-points, bands at 5 k-points): 88 s on 16 vCPUs (Intel Xeon).", "Our DFT code, r²SCAN+rVV10 single point with independent-particle optics (8 atoms, 72 k-points, 36-point k-mesh for the optics, 102 bands, k·p interpolation between the k-points): 76 s on 4 vCPUs (Intel Xeon).", "Our DFT code, r²SCAN+rVV10 single point with independent-particle optics (8 atoms, 72 k-points, 1 k-point for the optics, 21 empty bands): 47 s on 4 vCPUs (Intel Xeon).", "Together these used 32 vCPU-minutes."]}}